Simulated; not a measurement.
{"formula": "YTiO3", "space_group": "Pnma", "property": "relaxed structure and formation energy", "method": {"name": "r²SCAN+U (U = 1.4 eV on Ti)", "program": "dft", "known_error": "On oxides and halides with a U in our tests, it missed measured formation enthalpies by 0.03 eV per atom and volumes by 1% on average. Its competing phases and elements may have used one too. Put on one zero, their energies agreed within 0.13 meV per atom in nine of ten, but about one magnetic run in fifty ended in another state."}, "notes": ["A learned potential took the relaxation's first steps, and DFT finished it. No distortion of lower symmetry was looked for, except any that an order of spins or orbitals brings, so the crystal may be unstable against one.", "The hull is built from a list of measured and predicted phases of these elements, in the same method. Most of those were relaxed by a learned potential and then loosely by DFT, which in a few left the potential's cell as it was.", "The energies of the metals with a U, and of O₂, F₂ and Cl₂, each have a shift that is fitted to measured formation enthalpies.", "A label such as O1 counts that element's sites, in the structure's order.", "The formation energy is relative to hcp Y (ferromagnetic in r²SCAN, unlike the real metal; the moments lower that metal by about 40 meV per Y atom), Ti's fitted energy and O₂'s fitted energy.", "In our tests on six oxides and oxyhalides of Ti or V with one d electron, the gap in r²SCAN with a U was 0.1 to 0.7 eV too narrow in three, but about 0.8 too wide in the three whose measured gaps are only 0.1 to 0.2 eV.", "r²SCAN+U can choose the wrong magnetic order, or give one to a crystal that really has none.", "A U can give moments to a compound with one d electron that really has none, as it does the metal SrVO₃, and VO₂, whose ions really pair."], "caution": "Some of these results are doubtful; see the notes after them.", "structure": {"cell": {"a": 5.725, "b": 7.613, "c": 5.332}, "sites": [["Y", "4c", 0.0749, 0.25, 0.4769], ["Ti", "4a", 0, 0, 0], ["O", "4c", 0.4553, 0.25, 0.625], ["O", "8d", 0.1894, 0.5585, 0.6903]], "relaxed_in": "r²SCAN+U (U = 1.4 eV on Ti)", "before_relaxation": {"source": "a measured one from the Crystallography Open Database", "space_group": "Pnma", "cell": {"a": 5.689, "b": 7.609, "c": 5.335}, "sites": [["Y", "4c", 0.0734, 0.25, 0.4789], ["Ti", "4a", 0, 0, 0], ["O", "4c", 0.4575, 0.25, 0.6209], ["O", "8d", 0.1906, 0.5582, 0.6903]]}}, "values": {"formation_energy_eV_per_atom": -3.595, "energy_above_hull_meV_per_atom": 0, "band_gap_eV": 1.2, "gap_is_direct": false, "least_direct_gap_eV": 1.27, "density_g_per_cm3": 5.28, "volume_Å3_per_atom": 11.62, "magnetic_order": "ferromagnetic", "kind_of_order_is_decided_in_this_method": true, "net_moment_μB_per_formula_unit": 1.0, "dimensions_of_bonding": 3, "is_polar": false, "nearest_neighbours_Å": {"Ti–O": 2.03, "Y–O": 2.23}, "neighbours": {"Y": "8 O at 2.23 to 2.69 Å [1 more O at 3.28 Å]", "Ti": "6 O (4 at 2.03 and 2 at 2.09 Å) [TiO₆ octahedron, angles 86 to 94°]", "O1": "2 Ti at 2.03 Å and 2 Y at 2.23 and 2.32 Å", "O2": "2 Ti at 2.03 and 2.09 Å and 3 Y (1 at 2.28, 1 at 2.51 and 1 at 2.69 Å)"}, "shortest_distances_of_other_pairs_Å": {"Y–Ti": 3.09, "Y–Y": 3.75, "Ti–Ti": 3.81}, "lowest_mixture_of_other_formulas": [{"formula": "Ti2O3", "space_group": "Immm", "share_of_atoms": 0.5, "formation_energy_eV_per_atom": -3.146, "structure_is_from": "OQMD"}, {"formula": "Y2O3", "space_group": "Ia-3", "share_of_atoms": 0.5, "formation_energy_eV_per_atom": -3.96, "structure_is_from": "the Materials Project"}], "energy_above_that_mixture_meV_per_atom": -42}, "measured": ["Measured at 293 K: a = 5.689 Å, b = 7.609 Å and c = 5.335 Å (Hester et al., Acta Crystallographica B, 1997; COD 2101923). The relaxed volume is 0.6% larger. In the measured cell, the relaxed fractional coordinates put every atom within 0.03 Å of its measured place.", "The measured magnetic order is ferromagnetic, with smaller G-type and A-type antiferromagnetic components, at 10 K, by neutron diffraction, on a single crystal (Ulrich et al., arXiv:cond-mat/0209400, 2002).", "The measured net moment is 0.84 μB per formula unit, in a field of 7 T along the easy axis, at 5 K, by SQUID magnetometry, on a single crystal (Kovaleva et al., arXiv:0708.1702, 2007).", "The measured ordered moment of its Ti atoms is 0.753 μB, the component along the 7.6 Å axis, at 2 K, by neutron diffraction, on a powder (Komarek et al., arXiv:cond-mat/0701452, 2007).", "The measured Curie temperature is 26.8 K, by capacitive dilatometry, on a single crystal (Knafo et al., arXiv:0812.1533, 2008).", "The measured direction of the moments is along the 7.6 Å axis, at 5 K, by SQUID magnetometry, on a single crystal (Kovaleva et al., arXiv:0708.1702, 2007).", "The measured bulk modulus is 163 GPa, fitted with a pressure derivative of 8.5, at 295 K, by x-ray diffraction under pressure, on a powder (Loa et al., arXiv:cond-mat/0504383, 2005).", "The measured static permittivity is 13.6, along a, at 25 K, by infrared ellipsometry, on a single crystal (Kovaleva et al., arXiv:0811.4404, 2008). In this crystal's measurements the axes have been renamed where needed, so that they should be the calculated cell's. The papers may name them otherwise.", "The measured static permittivity is 17.7, along b, at 25 K, by infrared ellipsometry, on a single crystal (Kovaleva et al., arXiv:0811.4404, 2008). In this crystal's measurements the axes have been renamed where needed, so that they should be the calculated cell's. The papers may name them otherwise.", "The measured static permittivity is 13.7, along c, at 25 K, by infrared ellipsometry, on a single crystal (Kovaleva et al., arXiv:0811.4404, 2008). In this crystal's measurements the axes have been renamed where needed, so that they should be the calculated cell's. The papers may name them otherwise.", "A real order can be non-collinear, or repeat over a longer distance than any of the few arrangements that are calculated.", "A measured moment includes the orbital part, which a calculation without spin–orbit coupling leaves out.", "An ordered moment that is measured by neutrons includes the orbital part, and in an antiferromagnet is lowered by zero-point fluctuations of the spins, while a calculated one is the spin within a sphere.", "Measured: band gap 0.6 eV (single crystal, 4 K, absorption onset).", "Measured: band gap 1.0 eV (orthorhombic perovskite, Mott gap).", "Measured: band gap 1.0 eV (perovskite, Mott insulator).", "Measured: band gap 1.0 eV (Mott gap, approximate).", "Measured: saturation moment per atom 0.168 μB (orthorhombic GdFeO3-type perovskite, single crystal, 5 K, SQUID magnetometry).", "Measured: saturation moment per atom 0.16 μB (orthorhombic GdFeO3-type perovskite, single crystal, magnetometry).", "Measured: volume 11.55 Å³/atom (293 K, diffraction).", "Measured: volume 11.47 Å³/atom (127 K, diffraction)."], "notes_on_the_results": {"notes": ["Through its 8 O, Y shares faces with 2 Ti, edges with 4 Y and 4 Ti, and corners with 6 Y and 2 Ti. Through its 6 O, Ti shares faces with 2 Y, edges with 4 Y, and corners with 2 Y and 6 Ti (Ti–O–Ti 139 to 143°).", "Only estimates put some other structures of this formula higher, so one may still be lower. They rest partly on a stored DFT result in the DFT code's r²SCAN+U+rVV10, shifted by a fit to the scale of the DFT code's r²SCAN+U, and partly on a structure that a learned potential relaxed, and DFT didn't. The nearest are in space groups P6_3cm and P6_3/mmc, and are estimated to lie about 45 and 70 meV per atom higher.", "The relaxed crystal is itself among the listed phases, one from the Materials Project, and the Materials Project or the COD lists a sample in its space group.", "Occupations of the d shells' natural orbitals, out of 1 for each spin, with U = 1.4 eV on Ti: Ti, majority 0.93, 0.24, 0.22, 0.14, 0.11 and minority 0.22, 0.20, 0.11, 0.09, 0.08.", "The electrons with a U may settle in several states, and this is the lowest that a search found in this cell.", "The band gap is indirect, from a point near k = (0.37, 0.33, 0) to Γ. Both edges of the gap belong to the majority spin. The least direct gap within one spin lies at a point near k = (0, 0.08, 0). Here k is in the reciprocal axes of the conventional cell."]}, "run_times": {"relaxation_and_ground_state": ["r²SCAN+U single point, 13 runs (spin-polarised): from 8 s (20 atoms, 36 k-points) to 36 s (20 atoms, 180 k-points) on 16 vCPUs, summing to 4.3 min.", "r²SCAN+U single point, 18 runs: from 7 s (20 atoms, 24 k-points, spin-polarised, light settings) to 7.1 min (40 atoms, 100 k-points, spin-polarised) on 4 vCPUs, summing to 15 min.", "r²SCAN+U search for the lowest filling of the orbitals, 2 runs (20 atoms, 18 k-points, spin-polarised, light settings): 13 to 68 s each on 4 vCPUs (Intel Xeon 6975P-C).", "r²SCAN+U relaxation (20 atoms, 90 k-points, spin-polarised, 8 steps): 5 s on one H100 GPU.", "r²SCAN+U single point with band energies, 2 runs (20 atoms, 200 k-points, spin-polarised): 33 s (bands at 15 k-points) and 73 s (bands at 72 k-points) on 4 vCPUs.", "r²SCAN+U single point with band energies (20 atoms, 200 k-points, bands at 10 k-points, spin-polarised): 16 s on 16 vCPUs (Intel Xeon).", "Together these used 2.4 vCPU-hours and 5 s of an H100."]}}